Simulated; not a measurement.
{"formula": "C20H17N3", "space_group": "P2_1", "property": "spin–orbit splittings at the band edges", "method": {"name": "r²SCAN with spin–orbit coupling", "program": "dft", "known_error": "In our tests on 11 semiconductors with no atom heavier than tellurium, r²SCAN's split-off energies were typically 5% under the measured ones (in Carrier and Wei, arXiv:cond-mat/0403409), while its gaps are usually too narrow, and its spin splittings have had only one test against measurement (Sakano et al., arXiv:1205.3005)."}, "notes": ["The bands, and so the gap, were made self-consistent with spin–orbit coupling, with no atom moved.", "Coordinates of k are in the reciprocal axes of the conventional cell."], "caution": "The crystal's structure or ground state is in some doubt; see the notes after the results.", "structure": {"cell": {"a": 10.008, "b": 6.862, "c": 10.301, "beta": 91.29}, "sites": [["C", "2a", 0.0117, 0, 0.2679], ["C", "2a", 0.0112, 0.0401, 0.5063], ["C", "2a", 0.0186, 0.9892, 0.7472], ["C", "2a", 0.0808, 0.0497, 0.3855], ["C", "2a", 0.0827, 0.993, 0.1517], ["C", "2a", 0.0795, 0.0167, 0.6262], ["C", "2a", 0.1329, 0.5457, 0.5038], ["C", "2a", 0.192, 0.4052, 0.8548], ["C", "2a", 0.1973, 0.4949, 0.6239], ["C", "2a", 0.2159, 0.0423, 0.1501], ["C", "2a", 0.214, 0.5982, 0.399], ["C", "2a", 0.2157, 0.1076, 0.3781], ["C", "2a", 0.2192, 0.9958, 0.6451], ["C", "2a", 0.2412, 0.5859, 0.9278], ["C", "2a", 0.2828, 0.105, 0.2631], ["C", "2a", 0.3253, 0.5371, 0.0487], ["C", "2a", 0.3378, 0.4796, 0.6291], ["C", "2a", 0.351, 0.5869, 0.4072], ["C", "2a", 0.4126, 0.5215, 0.5222], ["C", "2a", 0.4501, 0.4195, 0.0193], ["H", "2a", 0.033, 0.9575, 0.0608], ["H", "2a", 0.1238, 0.3204, 0.9134], ["H", "2a", 0.1544, 0.6726, 0.9545], ["H", "2a", 0.1678, 0.6518, 0.3102], ["H", "2a", 0.2666, 0.0378, 0.0582], ["H", "2a", 0.2666, 0.1622, 0.4641], ["H", "2a", 0.264, 0.458, 0.1177], ["H", "2a", 0.2731, 0.3068, 0.8309], ["H", "2a", 0.2997, 0.6756, 0.8617], ["H", "2a", 0.3538, 0.6742, 0.0961], ["H", "2a", 0.3853, 0.1563, 0.2605], ["H", "2a", 0.389, 0.437, 0.718], ["H", "2a", 0.4113, 0.6263, 0.3253], ["H", "2a", 0.4253, 0.2713, 0.9888], ["H", "2a", 0.4828, 0.9092, 0.8957], ["H", "2a", 0.4798, 0.0058, 0.4723], ["H", "2a", 0.5056, 0.4862, 0.9405], ["N", "2a", 0.0183, 0.4636, 0.1481], ["N", "2a", 0.123, 0.4583, 0.7323], ["N", "2a", 0.331, 0.9769, 0.6757]], "relaxed_in": "r²SCAN+rVV10", "starting_structure": "a measured one from the Crystallography Open Database"}, "values": {"r²SCAN_gap_without_the_coupling_eV": 1.74, "r²SCAN_gap_with_the_coupling_eV": 1.74, "valence_top_at": "zone-boundary point k = (0.5, 0, −0.5)", "conduction_bottom_at": "near k = (0, 0.25, 0.5)", "valence_spin_splitting_meV": 0, "valence_spin_splitting_coefficient_α_eV_Å": "under 0.05", "conduction_spin_splitting_meV": 0}, "ground_state": {"method": "r²SCAN+rVV10", "program": "dft", "energy_above_hull_meV_per_atom": 197, "magnetic_order": "none"}, "notes_on_the_results": {"notes": ["Without the coupling, neither edge is a threefold level that lies clear of the other bands, so no split-off energy is given.", "Spins at the valence edge: the band's two branches lie within 1 meV of each other. Near the zone-boundary point k = (0.5, 0, −0.5) they have no splitting that is linear in k, or one with a coefficient under 0.05 eV Å.", "Spins at the conduction edge: the band's two branches lie within 1 meV of each other. The edge is a valley away from the k-points at which time reversal makes them meet, so it has no linear coefficient.", "The remaining notes are on the crystal's structure and ground state.", "In our tests on crystals of molecules, so narrow a gap in r²SCAN+rVV10 was typically 25 to 40% narrower than HSE06's, which may itself be too narrow."]}, "run_times": {"this_property": ["r²SCAN single point, 2 runs (80 atoms): 17 s (18 k-points) and 23 s (54 k-points) on 16 vCPUs.", "r²SCAN single point with band energies, 3 runs (80 atoms, 18 k-points): from 28 s (bands at 15 k-points) to 82 s (bands at 60 k-points) on 16 vCPUs (Intel Xeon), summing to 2.5 min.", "r²SCAN+SOC single point with band energies (80 atoms, 18 k-points, with a search for the band edges over many further k-points): 4.9 min on 16 vCPUs (Intel Xeon).", "Together these used 2.2 vCPU-hours."]}}